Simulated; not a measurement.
{"formula": "RbCuMgSe2", "space_group": "Cmme", "property": "spin–orbit splittings at the band edges", "method": {"name": "r²SCAN with spin–orbit coupling", "program": "dft", "known_error": "In our tests on 11 semiconductors with no atom heavier than tellurium, r²SCAN's split-off energies were typically 5% under the measured ones (in Carrier and Wei, arXiv:cond-mat/0403409), while its gaps are usually too narrow, and its spin splittings have had only one test against measurement (Sakano et al., arXiv:1205.3005)."}, "notes": ["The bands, and so the gap, were made self-consistent with spin–orbit coupling, with no atom moved.", "The crystal has an inversion, which with time reversal keeps every level twofold, so no band's spins are split.", "Coordinates of k are in the reciprocal axes of the conventional cell.", "The remaining notes are on the crystal's structure and ground state.", "r²SCAN+rVV10 puts Cu's and Ag's filled d levels too high, so such a compound's gap is typically 0.6 to 1.1 eV too narrow, and can close."], "structure": {"cell": {"a": 6.329, "b": 14.227, "c": 5.861}, "sites": [["Rb", "4g", 0, 0.25, 0.2308], ["Cu", "4c", 0, 0, 0], ["Mg", "4b", 0.25, 0, 0.5], ["Se", "8m", 0, 0.1109, 0.7241]], "relaxed_in": "r²SCAN+rVV10", "starting_structure": "a calculated one from the Alexandria database"}, "values": {"r²SCAN_gap_without_the_coupling_eV": 2.45, "r²SCAN_gap_with_the_coupling_eV": 2.44, "valence_top_at": "Γ", "conduction_bottom_at": "zone-boundary point k = (0, 1, 0)", "valence_spin_splitting_meV": 0, "valence_spin_splitting_coefficient_α_eV_Å": 0, "conduction_spin_splitting_meV": 0, "conduction_spin_splitting_coefficient_α_eV_Å": 0}, "ground_state": {"method": "r²SCAN+rVV10", "program": "dft", "energy_above_hull_meV_per_atom": 39, "magnetic_order": "none"}, "notes_on_the_results": {"notes": ["Without the coupling, neither edge is a threefold level that lies clear of the other bands, so no split-off energy is given."]}, "run_times": {"this_property": ["r²SCAN single point, 2 runs (10 atoms): 9 s (36 k-points) and 20 s (160 k-points) on 4 vCPUs (Intel Xeon).", "r²SCAN single point with band energies, 2 runs (10 atoms, 36 k-points): 11 s (bands at 8 k-points) and 35 s (bands at 63 k-points) on 4 vCPUs (Intel Xeon).", "r²SCAN+SOC single point with band energies (10 atoms, 36 k-points, with a search for the band edges over many further k-points): 19 s on 16 vCPUs (Intel Xeon).", "Together these used 10 vCPU-minutes."]}}